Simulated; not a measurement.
{"formula": "BaMn(BO3)2", "space_group": "R-3", "property": "relaxed structure and formation energy", "method": {"name": "r²SCAN+U (U = 1.7 eV on Mn)", "program": "dft", "known_error": "On oxides and halides with a U in our tests, it missed measured formation enthalpies by 0.03 eV per atom and volumes by 1% on average. Its competing phases and elements may have used one too. Put on one zero, their energies agreed within 0.13 meV per atom in nine of ten, but about one magnetic run in fifty ended in another state."}, "notes": ["A learned potential took the relaxation's first steps, and DFT finished it. No distortion of lower symmetry was looked for, except any that an order of spins or orbitals brings, so the crystal may be unstable against one.", "The hull is built from a list of measured and predicted phases of these elements, in the same method. Most of those were relaxed by a learned potential and then loosely by DFT, which in a few left the potential's cell as it was.", "The energies of the metals with a U, and of O₂, F₂ and Cl₂, each have a shift that is fitted to measured formation enthalpies.", "The formation energy is relative to bcc Ba, Mn's fitted energy, α-rhombohedral B and O₂'s fitted energy.", "Our list of phases has no other structure of this formula, so none was compared.", "Its gap is called direct or indirect in the zone of the magnetic cell, which is twice as large as the crystal's primitive cell and folds its bands.", "In our tests on oxides, the gap in r²SCAN with a U missed measured ones by 0.5 eV on average, and was about as often too wide as too narrow.", "r²SCAN+U can choose the wrong magnetic order, or give one to a crystal that really has none."], "caution": "Some of these results are doubtful; see the notes after them.", "values": {"formation_energy_eV_per_atom": -2.628, "energy_above_hull_meV_per_atom": 21, "band_gap_eV": 2.26, "gap_is_direct": false, "least_direct_gap_eV": 2.42, "density_g_per_cm3": 4.37, "volume_Å3_per_atom": 11.79, "magnetic_order": "antiferromagnetic", "kind_of_order_is_decided_in_this_method": false, "net_moment_μB_per_formula_unit": 0.0, "dimensions_of_bonding": 3, "is_polar": false, "nearest_neighbours_Å": {"B–O": 1.38, "Mn–O": 1.9, "Ba–O": 2.7}, "neighbours": {"Ba": "6 O at 2.70 Å [BaO₆ octahedron, angles 82 to 98°; 6 more O at 3.34 Å]", "Mn": "6 O at 1.90 Å [MnO₆ octahedron]", "B": "3 O at 1.38 Å", "O": "1 B at 1.38 Å, 1 Mn at 1.90 Å (B–O–Mn 130°) and 1 Ba at 2.70 Å"}, "lowest_mixture_of_other_formulas": [{"formula": "BaB4O7", "space_group": "Pnma", "share_of_atoms": 0.6, "formation_energy_eV_per_atom": -2.893, "structure_is_from": "the Materials Project"}, {"formula": "BaMnO3", "space_group": "P6_3mc", "share_of_atoms": 0.214, "formation_energy_eV_per_atom": -2.539, "structure_is_from": "the Materials Project"}, {"formula": "BaMn8O16", "space_group": "P-1", "share_of_atoms": 0.179, "formation_energy_eV_per_atom": -2.064, "structure_is_by_analogy": true}, {"formula": "O2", "share_of_atoms": 0.007}], "energy_above_that_mixture_meV_per_atom": 21}, "structure": {"cell": {"a": 4.866, "c": 17.244}, "sites": [["Ba", "3a", 0, 0, 0], ["Mn", "3b", 0, 0, 0.5], ["B", "6c", 0, 0, 0.225], ["O", "18f", 0.0217, 0.4296, 0.8975]], "relaxed_in": "r²SCAN+U (U = 1.7 eV on Mn)", "before_relaxation": {"source": "a calculated one from the Alexandria database", "space_group": "R-3", "cell": {"a": 4.935, "c": 17.532}, "sites": [["Ba", "3a", 0, 0, 0], ["Mn", "3b", 0, 0, 0.5], ["B", "6c", 0, 0, 0.2253], ["O", "18f", 0.0245, 0.4294, 0.8979]]}}, "notes_on_the_results": {"notes": ["Through its 6 O, Ba shares corners with 6 Mn and 6 B. Through its 6 O, Mn shares corners with 6 Ba and 6 B. Through its 3 O, B shares corners with 3 Ba and 3 Mn.", "The magnetic order is undecided, since the lowest states are too close to rank with confidence.", "The gap depends on the order: in r²SCAN+U and on the same k-points, another state, with a net moment of 3.0 μB per formula unit, has a gap that is 0.08 eV narrower.", "Occupations of the d shells' natural orbitals, out of 1 for each spin, with U = 1.7 eV on Mn: Mn, majority 0.99 × 3, 0.48 × 2 and minority 0.31 × 2, 0.12 × 2, 0.11."]}, "run_times": {"relaxation_and_ground_state": ["The learned potential PET-OMat, first guess at the structure, which DFT may not use (10 atoms): 13 s on 4 vCPUs (Intel Xeon).", "r²SCAN+U single point, 9 runs (spin-polarised): from 7 s (10 atoms, 81 k-points) to 19 s (10 atoms, 320 k-points) on 4 vCPUs (AMD EPYC), summing to 97 s.", "r²SCAN+U single point, 6 runs (spin-polarised): from 9 s (40 atoms, 25 k-points, light settings) to 29 s (40 atoms, 64 k-points, light settings) on 16 vCPUs (AMD EPYC), summing to 79 s.", "r²SCAN+U relaxation (10 atoms, 81 k-points, spin-polarised, 6 steps): 8 s on 16 vCPUs (AMD EPYC).", "r²SCAN+U single point (10 atoms, 81 k-points, light settings): 6 s on 4 vCPUs (AMD EPYC).", "r²SCAN+U single point with band energies, 2 runs (20 atoms, 200 k-points, spin-polarised): 11 s (bands at 10 k-points) and 19 s (bands at 68 k-points) on 16 vCPUs (AMD EPYC).", "Together these used 39 vCPU-minutes."]}}